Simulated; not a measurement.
{"pair": "F–Cr", "atomic_numbers": [9, 24], "series": ["Short-range repulsion between F and another atom", "Short-range repulsion between Cr and another atom"], "about": "The energy of two neutral atoms as they're pushed together, over that of the separate atoms in the same method. It sets how an ion scatters and slows in plasma etching, sputtering and implantation. Each value is that of the lowest electronic state found with the nuclei at rest. A real collision can be too fast to stay in that state, and can eject electrons, and in a solid the neighbours change the last few eV.", "method": "All-electron calculations in PySCF, spin-unrestricted, with scalar relativity (spin-free X2C), Gaussian nuclei, density fitting and no spin–orbit coupling. The basis is Dyall's uncontracted all-electron triple-zeta one, to which we added even-tempered diffuse functions, and d and f functions in its gaps. It has no counterpoise correction. Of the functionals, r²SCAN is the main one, and only ωB97M-V has a term for dispersion.", "search": "At each distance r²SCAN searched the spins and the numbers of filled σ, π, δ and φ orbitals, in the like double-zeta basis, with real orbitals and the symmetry C2v. It moved one electron at a time, tried the neighbouring distances' configurations and orbitals, and tried opposite spins on the two atoms. The other methods ranked up to twelve of its configurations within 2 eV of its lowest, in that basis. Its own lowest few and each of theirs were then run in the triple-zeta basis, where each method gives its lowest. They all start from r²SCAN's orbitals, so they can miss a state that it puts higher or lacks, as where Hartree–Fock would part the two spins further, or slide into another of the same symmetry. No solution's stability was tested, so one may be a saddle point, and too high. For each free atom, up to eight within 2 eV were run in every method. A d-block atom was also run from every high-spin filling of its s and d orbitals, and of their hybrids. Under about 100 eV, Hartree–Fock then made a like search of its own for the pair, and gives the lower of its two results. MP2 and CCSD(T) weren't run on that search's states.", "correlated_methods": "CCSD(T) is unrestricted MP2 in the triple-zeta basis, plus the difference between CCSD(T) and MP2 in the double-zeta one, without its highest empty orbitals. For the pair it's the lowest over the configurations that are lowest in r²SCAN, ωB97M-V or MP2. A run with an amplitude over 0.6 has broken down, and isn't counted, for the pair or for an atom. CCSD(T) also needs the same Hartree–Fock determinant in both bases. So under 100 eV it isn't given where a jump in the difference between their MP2 correlation energies suggests otherwise, as at about 0.2% of points. MP2 and CCSD(T) correlate all 33 electrons.", "formulas": "ZBL, Kr–C and Molière aren't calculations of this pair. They're the general screened Coulomb formulas that simulators of sputtering and implantation use, with the last two on Firsov's screening length, as in SDTrimSP's manual (Mutzke et al., report IPP 2019-02).", "numerical_checks": "A sample of 89 pairs was searched again, about twice as widely. Atoms with open d shells are the hardest to search, and there is one such atom in 39 of those pairs, and two in 14. Of the sample's 1845 distances, the second search was over 0.05 eV lower at 5 (at worst by 0.08 eV, for Mg–La at 2.2 Å, or 4% of its energy of 2.11 eV), and the first at 4 (at worst by 0.12 eV, for Br–Zr at 2 Å, or 7.1% of its energy of -1.67 eV). At 24 test geometries of 12 pairs, a much finer grid, exact integrals on the same density, and dropping fewer nearly dependent functions each moved r²SCAN's repulsion by at most 0.004 eV, and at most 0.7%.", "lab_check": "This sort of pair hasn't been checked against measurements, which we have only for pairs of noble gases. Pairs of noble gases missed our check against 26 curves of 14 pairs, which were fitted to the scattering of fast beams between 1954 and 1974, and mostly come from one review (Leonas, Sov. Phys. Usp. 15, 266 (1973)). At the middles of those curves, from 0.4 to 78 eV, r²SCAN's closest approach is off by a mean 5.4% (the mark was 5%, the signed mean is +3.7% and the worst 13%), CCSD(T)'s by 5.4% and the ZBL formula's by 9.7%. In its changes between pairs, of a mean 0.61 Å, r²SCAN is off by 21% (the mark was a third), with the right sign in 219 of the 222 over 0.1 Å.", "doubts": ["Some of these results are doubtful; see the notes after them."], "free_atoms_in_r²SCAN": {"F": {"spin": 1, "highest_filled_level_eV": -10.77}, "Cr": {"spin": 6, "highest_filled_level_eV": -3.82}}, "energies_eV": [{"distance_Å": 0.125, "r²SCAN": 10606.8, "LDA": 10594.9, "PBE0": 10605.9, "ωB97M-V": 10608.9, "Hartree–Fock": 10614.4, "MP2": 10608.1, "CCSD(T)": 10609.1, "ZBL": 10388.0, "Kr–C": 10645.9, "Molière": 10188.1}, {"distance_Å": 0.15, "r²SCAN": 7709.5, "LDA": 7698.2, "PBE0": 7708.6, "ωB97M-V": 7711.4, "Hartree–Fock": 7716.2, "MP2": 7710.7, "CCSD(T)": 7711.5, "ZBL": 7556.7, "Kr–C": 7766.9, "Molière": 7444.0}, {"distance_Å": 0.2, "r²SCAN": 4407.1, "LDA": 4397.0, "PBE0": 4406.0, "ωB97M-V": 4408.0, "Hartree–Fock": 4412.3, "MP2": 4407.0, "CCSD(T)": 4407.7, "ZBL": 4392.6, "Kr–C": 4564.3, "Molière": 4396.7}, {"distance_Å": 0.25, "r²SCAN": 2732.4, "LDA": 2723.6, "PBE0": 2731.4, "ωB97M-V": 2733.0, "Hartree–Fock": 2736.3, "MP2": 2731.5, "CCSD(T)": 2732.1, "ZBL": 2770.3, "Kr–C": 2922.7, "Molière": 2847.5}, {"distance_Å": 0.3, "r²SCAN": 1816.9, "LDA": 1808.8, "PBE0": 1815.9, "ωB97M-V": 1817.4, "Hartree–Fock": 1820.1, "MP2": 1815.9, "CCSD(T)": 1816.4, "ZBL": 1845.0, "Kr–C": 1978.6, "Molière": 1964.4}, {"distance_Å": 0.35, "r²SCAN": 1275.2, "LDA": 1268.0, "PBE0": 1274.3, "ωB97M-V": 1275.7, "Hartree–Fock": 1278.4, "MP2": 1274.5, "CCSD(T)": 1274.9, "ZBL": 1278.9, "Kr–C": 1392.9, "Molière": 1418.3}, {"distance_Å": 0.4, "r²SCAN": 916.7, "LDA": 910.1, "PBE0": 915.7, "ωB97M-V": 916.9, "Hartree–Fock": 919.7, "MP2": 916.2, "CCSD(T)": 916.4, "ZBL": 914.7, "Kr–C": 1009.6, "Molière": 1058.9}, {"distance_Å": 0.45, "r²SCAN": 653.5, "LDA": 647.5, "PBE0": 652.6, "ωB97M-V": 653.6, "Hartree–Fock": 657.2, "MP2": 652.7, "CCSD(T)": 653.1, "ZBL": 670.9, "Kr–C": 748.7, "Molière": 810.8}, {"distance_Å": 0.5, "r²SCAN": 463.6, "LDA": 458.3, "PBE0": 462.9, "ωB97M-V": 463.7, "Hartree–Fock": 467.8, "MP2": 462.1, "CCSD(T)": 463.4, "ZBL": 502.5, "Kr–C": 565.8, "Molière": 632.8}, {"distance_Å": 0.6, "r²SCAN": 241.8, "LDA": 237.3, "PBE0": 241.2, "ωB97M-V": 241.7, "Hartree–Fock": 245.7, "MP2": 240.3, "CCSD(T)": 241.5, "ZBL": 296.3, "Kr–C": 338.0, "Molière": 401.7}, {"distance_Å": 0.7, "r²SCAN": 134.1, "LDA": 130.1, "PBE0": 133.6, "ωB97M-V": 133.9, "Hartree–Fock": 137.6, "MP2": 132.8, "CCSD(T)": 133.9, "ZBL": 183.9, "Kr–C": 211.7, "Molière": 264.8}, {"distance_Å": 0.8, "r²SCAN": 79.05, "LDA": 75.48, "PBE0": 78.67, "ωB97M-V": 78.7, "Hartree–Fock": 82.34, "MP2": 77.92, "CCSD(T)": 78.86, "ZBL": 118.6, "Kr–C": 137.7, "Molière": 179.0}, {"distance_Å": 0.9, "r²SCAN": 48.18, "LDA": 45.07, "PBE0": 47.91, "ωB97M-V": 47.71, "Hartree–Fock": 51.87, "MP2": 47.8, "CCSD(T)": 47.91, "ZBL": 78.75, "Kr–C": 92.16, "Molière": 123.2}, {"distance_Å": 1.0, "r²SCAN": 28.9, "LDA": 26.11, "PBE0": 28.76, "ωB97M-V": 28.47, "Hartree–Fock": 33.11, "MP2": 28.62, "CCSD(T)": 28.72, "ZBL": 53.54, "Kr–C": 63.17, "Molière": 85.94}, {"distance_Å": 1.1, "r²SCAN": 16.12, "LDA": 13.86, "PBE0": 16.4, "ωB97M-V": 16.07, "Hartree–Fock": 20.01, "MP2": 16.14, "CCSD(T)": 16.29, "ZBL": 37.12, "Kr–C": 44.12, "Molière": 60.58}, {"distance_Å": 1.2, "r²SCAN": 7.334, "LDA": 5.577, "PBE0": 7.657, "ωB97M-V": 7.673, "Hartree–Fock": 10.79, "MP2": 7.586, "CCSD(T)": 7.85, "ZBL": 26.17, "Kr–C": 31.29, "Molière": 43.07}, {"distance_Å": 1.3, "r²SCAN": 1.752, "LDA": 0.224, "PBE0": 2.07, "ωB97M-V": 2.044, "Hartree–Fock": 4.663, "MP2": 2.122, "CCSD(T)": 2.182, "ZBL": 18.72, "Kr–C": 22.46, "Molière": 30.84}, {"distance_Å": 1.4, "r²SCAN": -1.629, "LDA": -2.972, "PBE0": -1.332, "ωB97M-V": -1.403, "Hartree–Fock": 0.811, "MP2": -1.22, "CCSD(T)": -1.289, "ZBL": 13.57, "Kr–C": 16.29, "Molière": 22.21}, {"distance_Å": 1.5, "r²SCAN": -3.554, "LDA": -4.754, "PBE0": -3.282, "ωB97M-V": -3.396, "Hartree–Fock": -1.473, "MP2": -3.134, "CCSD(T)": -3.291, "ZBL": 9.954, "Kr–C": 11.9, "Molière": 16.08}], "closest_approach": {"about": "The turning point of a head-on collision with that energy in the centre-of-mass frame, by interpolating each method's energies.", "values": [{"energy_eV": 1, "distance_Å": {"r²SCAN": 1.318, "LDA": 1.282, "PBE0": 1.326, "ωB97M-V": 1.325, "Hartree–Fock": 1.394, "MP2": 1.328, "CCSD(T)": 1.329, "ZBL": 2.371, "Kr–C": 2.351, "Molière": 2.407}, "formulas'_errors_in_%_of_r²SCAN's_distance": {"ZBL": 79.8, "Kr–C": 78.4, "Molière": 82.6}, "of_the_methods_but_Hartree–Fock": {"spread_in_%_of_r²SCAN's_distance": 3.5, "against_ZBL": "all stop the atoms closer together"}}, {"energy_eV": 3, "distance_Å": {"r²SCAN": 1.273, "LDA": 1.242, "PBE0": 1.28, "ωB97M-V": 1.279, "Hartree–Fock": 1.337, "MP2": 1.28, "CCSD(T)": 1.282, "ZBL": 1.925, "Kr–C": 1.963, "Molière": 2.04}, "formulas'_errors_in_%_of_r²SCAN's_distance": {"ZBL": 51.2, "Kr–C": 54.2, "Molière": 60.3}, "of_the_methods_but_Hartree–Fock": {"spread_in_%_of_r²SCAN's_distance": 3.1, "against_ZBL": "all stop the atoms closer together"}}, {"energy_eV": 10, "distance_Å": {"r²SCAN": 1.165, "LDA": 1.142, "PBE0": 1.169, "ωB97M-V": 1.168, "Hartree–Fock": 1.211, "MP2": 1.167, "CCSD(T)": 1.171, "ZBL": 1.498, "Kr–C": 1.557, "Molière": 1.65}, "formulas'_errors_in_%_of_r²SCAN's_distance": {"ZBL": 28.6, "Kr–C": 33.6, "Molière": 41.6}, "of_the_methods_but_Hartree–Fock": {"spread_in_%_of_r²SCAN's_distance": 2.5, "against_ZBL": "all stop the atoms closer together"}}, {"energy_eV": 30, "distance_Å": {"r²SCAN": 0.993, "LDA": 0.976, "PBE0": 0.992, "ωB97M-V": 0.99, "Hartree–Fock": 1.021, "MP2": 0.991, "CCSD(T)": 0.992, "ZBL": 1.16, "Kr–C": 1.212, "Molière": 1.308}, "formulas'_errors_in_%_of_r²SCAN's_distance": {"ZBL": 16.8, "Kr–C": 22.1, "Molière": 31.7}, "of_the_methods_but_Hartree–Fock": {"spread_in_%_of_r²SCAN's_distance": 1.8, "against_ZBL": "all stop the atoms closer together"}}, {"energy_eV": 100, "distance_Å": {"r²SCAN": 0.754, "LDA": 0.747, "PBE0": 0.754, "ωB97M-V": 0.754, "Hartree–Fock": 0.761, "MP2": 0.752, "CCSD(T)": 0.754, "ZBL": 0.841, "Kr–C": 0.879, "Molière": 0.958}, "formulas'_errors_in_%_of_r²SCAN's_distance": {"ZBL": 11.5, "Kr–C": 16.5, "Molière": 26.9}, "of_the_methods_but_Hartree–Fock": {"spread_in_%_of_r²SCAN's_distance": 0.9, "against_ZBL": "all stop the atoms closer together"}}, {"energy_eV": 300, "distance_Å": {"r²SCAN": 0.566, "LDA": 0.563, "PBE0": 0.565, "ωB97M-V": 0.566, "Hartree–Fock": 0.568, "MP2": 0.565, "CCSD(T)": 0.566, "ZBL": 0.598, "Kr–C": 0.625, "Molière": 0.669}, "formulas'_errors_in_%_of_r²SCAN's_distance": {"ZBL": 5.6, "Kr–C": 10.4, "Molière": 18.3}, "of_the_methods_but_Hartree–Fock": {"spread_in_%_of_r²SCAN's_distance": 0.4, "against_ZBL": "all stop the atoms closer together"}}, {"energy_eV": 1000, "distance_Å": {"r²SCAN": 0.3868, "LDA": 0.3858, "PBE0": 0.3867, "ωB97M-V": 0.3869, "Hartree–Fock": 0.3873, "MP2": 0.3867, "CCSD(T)": 0.3868, "ZBL": 0.3863, "Kr–C": 0.4015, "Molière": 0.4104}, "formulas'_errors_in_%_of_r²SCAN's_distance": {"ZBL": -0.1, "Kr–C": 3.8, "Molière": 6.1}, "of_the_methods_but_Hartree–Fock": {"spread_in_%_of_r²SCAN's_distance": 0.3, "against_ZBL": "they disagree on the sign"}}, {"energy_eV": 3000, "distance_Å": {"r²SCAN": 0.2396, "LDA": 0.2392, "PBE0": 0.2395, "ωB97M-V": 0.2396, "Hartree–Fock": 0.2397, "MP2": 0.2395, "CCSD(T)": 0.2395, "ZBL": 0.2409, "Kr–C": 0.2469, "Molière": 0.2435}, "formulas'_errors_in_%_of_r²SCAN's_distance": {"ZBL": 0.5, "Kr–C": 3.1, "Molière": 1.7}, "of_the_methods_but_Hartree–Fock": {"spread_in_%_of_r²SCAN's_distance": 0.1, "against_ZBL": "all stop the atoms closer together"}}]}, "momentum_transfer_cross_section": {"about": "The classical scattering integral of 1 − cos θ over the impact area, at that energy in the centre-of-mass frame, by our own quadrature. A calculated curve counts only where it's positive, so the pair's attraction is left out. The nuclear stopping is the energy that the moving atom loses to one at rest, integrated over the impact area, and so is that area times half its loss in a head-on collision. It's for the elements' mean masses, and leaves out electronic stopping.", "values": [{"energy_eV": 100, "area_Å²": {"r²SCAN": 2.18, "LDA": 2.13, "PBE0": 2.18, "ωB97M-V": 2.17, "Hartree–Fock": 2.25, "MP2": 2.17, "CCSD(T)": 2.18, "ZBL": 2.74, "Kr–C": 3.0, "Molière": 3.55}, "formulas'_errors_in_%_of_r²SCAN's_area": {"ZBL": 25.3, "Kr–C": 37.2, "Molière": 62.4}, "nuclear_stopping": {"F on Cr": {"energy_in_the_laboratory_eV": 137, "eV_Å²": {"r²SCAN": 117.0, "ZBL": 146.0}}, "Cr on F": {"energy_in_the_laboratory_eV": 374, "eV_Å²": {"r²SCAN": 320.0, "ZBL": 401.0}}}}, {"energy_eV": 300, "area_Å²": {"r²SCAN": 1.24, "LDA": 1.23, "PBE0": 1.24, "ωB97M-V": 1.24, "Hartree–Fock": 1.25, "MP2": 1.23, "CCSD(T)": 1.24, "ZBL": 1.44, "Kr–C": 1.58, "Molière": 1.85}, "formulas'_errors_in_%_of_r²SCAN's_area": {"ZBL": 16.2, "Kr–C": 27.1, "Molière": 49.3}, "nuclear_stopping": {"F on Cr": {"energy_in_the_laboratory_eV": 410, "eV_Å²": {"r²SCAN": 199.0, "ZBL": 231.0}}, "Cr on F": {"energy_in_the_laboratory_eV": 1121, "eV_Å²": {"r²SCAN": 545.0, "ZBL": 633.0}}}}, {"energy_eV": 1000, "area_Å²": {"r²SCAN": 0.618, "LDA": 0.615, "PBE0": 0.618, "ωB97M-V": 0.618, "Hartree–Fock": 0.62, "MP2": 0.617, "CCSD(T)": 0.618, "ZBL": 0.637, "Kr–C": 0.693, "Molière": 0.76}, "formulas'_errors_in_%_of_r²SCAN's_area": {"ZBL": 3.1, "Kr–C": 12.2, "Molière": 22.9}, "nuclear_stopping": {"F on Cr": {"energy_in_the_laboratory_eV": 1365, "eV_Å²": {"r²SCAN": 331.0, "ZBL": 341.0}}, "Cr on F": {"energy_in_the_laboratory_eV": 3737, "eV_Å²": {"r²SCAN": 905.0, "ZBL": 933.0}}}}, {"energy_eV": 3000, "area_Å²": {"r²SCAN": 0.266, "LDA": 0.265, "PBE0": 0.266, "ωB97M-V": 0.266, "Hartree–Fock": 0.266, "MP2": 0.266, "CCSD(T)": 0.266, "ZBL": 0.267, "Kr–C": 0.285, "Molière": 0.288}, "formulas'_errors_in_%_of_r²SCAN's_area": {"ZBL": 0.5, "Kr–C": 7.3, "Molière": 8.4}, "nuclear_stopping": {"F on Cr": {"energy_in_the_laboratory_eV": 4096, "eV_Å²": {"r²SCAN": 427.0, "ZBL": 429.0}}, "Cr on F": {"energy_in_the_laboratory_eV": 11211, "eV_Å²": {"r²SCAN": 1170.0, "ZBL": 1170.0}}}}]}, "electronic_states": {"about": "In r²SCAN. The screening is the energy as a share of the bare nuclei's repulsion. The spin is the excess of electrons with one spin over those with the other, or 2S. Where S² is well over S(S + 1), the determinant mixes several spin states, and its spin needn't be the true ground state's. Other methods' spins are given where their lowest configuration's differs. A dipole is positive if the second atom's end is. The next configuration's energy is over the lowest's, and is given only where one that was run lies within 1 eV. It has to differ in its numbers of σ, π, δ or φ electrons, or of doubly filled orbitals.", "values": [{"distance_Å": 0.125, "screening": 0.426, "electrons": "15 σ, 14 π, 4 δ", "spin": 3, "S²": 3.75, "highest_filled_level_eV": -5.1, "dipole_D": -0.45, "next_configuration_eV": 0.68, "starts_tried": 10}, {"distance_Å": 0.15, "screening": 0.372, "electrons": "15 σ, 14 π, 4 δ", "spin": 3, "S²": 3.75, "highest_filled_level_eV": -4.98, "dipole_D": -0.01, "next_configuration_eV": 0.45, "starts_tried": 12}, {"distance_Å": 0.2, "screening": 0.283, "electrons": "16 σ, 13 π, 4 δ", "spin": 1, "S²": 0.77, "highest_filled_level_eV": -3.46, "dipole_D": 1.37, "spin_in_other_methods": {"Hartree–Fock": 3}, "next_configuration_eV": 0.37, "starts_tried": 12}, {"distance_Å": 0.25, "screening": 0.22, "electrons": "16 σ, 13 π, 4 δ", "spin": 1, "S²": 0.76, "highest_filled_level_eV": -3.18, "dipole_D": 2.29, "next_configuration_eV": 0.65, "starts_tried": 10}, {"distance_Å": 0.3, "screening": 0.175, "electrons": "16 σ, 13 π, 4 δ", "spin": 1, "S²": 0.76, "highest_filled_level_eV": -3.38, "dipole_D": 2.33, "starts_tried": 10}, {"distance_Å": 0.35, "screening": 0.143, "electrons": "16 σ, 13 π, 4 δ", "spin": 1, "S²": 0.77, "highest_filled_level_eV": -3.73, "dipole_D": 1.95, "spin_in_other_methods": {"Hartree–Fock": 3}, "next_configuration_eV": 0.75, "starts_tried": 11}, {"distance_Å": 0.4, "screening": 0.118, "electrons": "16 σ, 13 π, 4 δ", "spin": 1, "S²": 0.78, "highest_filled_level_eV": -4.0, "dipole_D": 1.27, "spin_in_other_methods": {"Hartree–Fock": 3}, "next_configuration_eV": 0.37, "starts_tried": 11}, {"distance_Å": 0.45, "screening": 0.0945, "electrons": "17 σ, 12 π, 4 δ", "spin": 1, "S²": 0.78, "highest_filled_level_eV": -4.1, "dipole_D": 0.92, "spin_in_other_methods": {"Hartree–Fock": 3}, "next_configuration_eV": 0.58, "starts_tried": 10}, {"distance_Å": 0.5, "screening": 0.0745, "electrons": "17 σ, 12 π, 4 δ", "spin": 1, "S²": 0.75, "highest_filled_level_eV": -3.58, "dipole_D": 0.6, "starts_tried": 13}, {"distance_Å": 0.6, "screening": 0.0466, "electrons": "17 σ, 12 π, 4 δ", "spin": 1, "S²": 0.75, "highest_filled_level_eV": -3.39, "dipole_D": -0.3, "next_configuration_eV": 0.79, "starts_tried": 15}, {"distance_Å": 0.7, "screening": 0.0302, "electrons": "17 σ, 12 π, 4 δ", "spin": 1, "S²": 0.75, "highest_filled_level_eV": -3.16, "dipole_D": -1.79, "spin_in_other_methods": {"Hartree–Fock": 3}, "next_configuration_eV": 0.7, "starts_tried": 15}, {"distance_Å": 0.8, "screening": 0.0203, "electrons": "17 σ, 12 π, 4 δ", "spin": 1, "S²": 0.75, "highest_filled_level_eV": -2.89, "dipole_D": -2.96, "spin_in_other_methods": {"Hartree–Fock": 3}, "next_configuration_eV": 0.4, "starts_tried": 18}, {"distance_Å": 0.9, "screening": 0.0139, "electrons": "18 σ, 12 π, 3 δ", "spin": 1, "S²": 0.76, "highest_filled_level_eV": -3.67, "dipole_D": -3.6, "spin_in_other_methods": {"Hartree–Fock": 3}, "next_configuration_eV": 0.3, "starts_tried": 25}, {"distance_Å": 1.0, "screening": 0.00929, "electrons": "18 σ, 12 π, 3 δ", "spin": 1, "S²": 0.76, "highest_filled_level_eV": -3.9, "dipole_D": -3.12, "next_configuration_eV": 0.4, "starts_tried": 22}, {"distance_Å": 1.1, "screening": 0.0057, "electrons": "17 σ, 14 π, 2 δ", "spin": 5, "S²": 8.75, "highest_filled_level_eV": -3.54, "dipole_D": -1.76, "spin_in_other_methods": {"LDA": 1, "ωB97M-V": 1, "CCSD(T)": 1}, "next_configuration_eV": 0.37, "starts_tried": 18}, {"distance_Å": 1.2, "screening": 0.00283, "electrons": "17 σ, 14 π, 2 δ", "spin": 5, "S²": 8.76, "highest_filled_level_eV": -3.6, "dipole_D": -1.05, "next_configuration_eV": 0.7, "starts_tried": 16}, {"distance_Å": 1.3, "screening": 0.000732, "electrons": "17 σ, 14 π, 2 δ", "spin": 5, "S²": 8.76, "highest_filled_level_eV": -3.85, "dipole_D": -0.2, "starts_tried": 16}, {"distance_Å": 1.4, "screening": -0.000733, "electrons": "17 σ, 14 π, 2 δ", "spin": 5, "S²": 8.76, "highest_filled_level_eV": -4.19, "dipole_D": 0.67, "starts_tried": 15}, {"distance_Å": 1.5, "screening": -0.00171, "electrons": "17 σ, 14 π, 2 δ", "spin": 5, "S²": 8.76, "highest_filled_level_eV": -4.54, "dipole_D": 1.5, "starts_tried": 15}]}, "convergence_with_the_basis": [{"distance_Å": 0.25, "r²SCAN_eV": {"double_zeta": 2760.9, "triple_zeta": 2732.4, "quadruple_zeta": 2731.5}, "triple_over_quadruple_in_%": 0.0}, {"distance_Å": 0.6, "r²SCAN_eV": {"double_zeta": 248.4, "triple_zeta": 241.8, "quadruple_zeta": 241.3}, "triple_over_quadruple_in_%": 0.2}, {"distance_Å": 1.0, "r²SCAN_eV": {"double_zeta": 29.34, "triple_zeta": 28.9, "quadruple_zeta": 28.85}, "triple_over_quadruple_in_%": 0.2}, {"distance_Å": 1.3, "r²SCAN_eV": {"double_zeta": 1.719, "triple_zeta": 1.752, "quadruple_zeta": 1.752}, "triple_over_quadruple_in_%": 0.0}], "against_VASP": {"about": "How close VASP's PAW files can come. These are other runs than those above: r²SCAN without spin and with Fermi smearing of 0.3 eV, for the pair and its atoms, so that both codes treat spin and occupations alike. The values are free energies. VASP had its PBE-made files, a cubic box of 11 Å and the stated cutoff. Its error is against PySCF with all electrons, and includes those of its frozen cores, its overlapping spheres, its cutoff and its box, and that of PySCF's basis. The box's reached 3.5% in tests with Cs, at 3 eV. VASP's error is given as a percentage only where the all-electron repulsion is over 3 eV. A null is a run that didn't converge or finish, as VASP's may not where its spheres overlap far.", "values": [{"distance_Å": 0.7, "all_electrons_eV": 128.7, "VASP_eV": {"F and Cr at 400 eV": 141.9, "F and Cr_pv at 400 eV": 186.4, "F_h_GW and Cr_sv_GW at 900 eV": 155.5}, "error_in_%": {"F and Cr at 400 eV": 10.2, "F and Cr_pv at 400 eV": 44.8, "F_h_GW and Cr_sv_GW at 900 eV": 20.8}}, {"distance_Å": 0.8, "all_electrons_eV": 73.55, "VASP_eV": {"F and Cr at 400 eV": 87.73, "F and Cr_pv at 400 eV": 105.8, "F_h_GW and Cr_sv_GW at 900 eV": 82.65}, "error_in_%": {"F and Cr at 400 eV": 19.3, "F and Cr_pv at 400 eV": 43.9, "F_h_GW and Cr_sv_GW at 900 eV": 12.4}}, {"distance_Å": 0.9, "all_electrons_eV": 42.79, "VASP_eV": {"F and Cr at 400 eV": 51.89, "F and Cr_pv at 400 eV": 59.06, "F_h_GW and Cr_sv_GW at 900 eV": 45.75}, "error_in_%": {"F and Cr at 400 eV": 21.3, "F and Cr_pv at 400 eV": 38.0, "F_h_GW and Cr_sv_GW at 900 eV": 6.9}}, {"distance_Å": 1.0, "all_electrons_eV": 23.77, "VASP_eV": {"F and Cr at 400 eV": 28.24, "F and Cr_pv at 400 eV": 30.87, "F_h_GW and Cr_sv_GW at 900 eV": 24.87}, "error_in_%": {"F and Cr at 400 eV": 18.8, "F and Cr_pv at 400 eV": 29.9, "F_h_GW and Cr_sv_GW at 900 eV": 4.7}}, {"distance_Å": 1.1, "all_electrons_eV": 11.45, "VASP_eV": {"F and Cr at 400 eV": 13.34, "F and Cr_pv at 400 eV": 14.15, "F_h_GW and Cr_sv_GW at 900 eV": 11.82}, "error_in_%": {"F and Cr at 400 eV": 16.5, "F and Cr_pv at 400 eV": 23.5, "F_h_GW and Cr_sv_GW at 900 eV": 3.2}}, {"distance_Å": 1.2, "all_electrons_eV": 3.597, "VASP_eV": {"F and Cr at 400 eV": 4.454, "F and Cr_pv at 400 eV": 4.625, "F_h_GW and Cr_sv_GW at 900 eV": 3.716}, "error_in_%": {"F and Cr at 400 eV": 23.8, "F and Cr_pv at 400 eV": 28.6, "F_h_GW and Cr_sv_GW at 900 eV": 3.3}}, {"distance_Å": 1.3, "all_electrons_eV": -1.238, "VASP_eV": {"F and Cr at 400 eV": -0.705, "F and Cr_pv at 400 eV": -0.724, "F_h_GW and Cr_sv_GW at 900 eV": -1.174}}, {"distance_Å": 1.4, "all_electrons_eV": -4.065, "VASP_eV": {"F and Cr at 400 eV": -3.685, "F and Cr_pv at 400 eV": -3.755, "F_h_GW and Cr_sv_GW at 900 eV": -4.019}}, {"distance_Å": 1.5, "all_electrons_eV": -5.593, "VASP_eV": {"F and Cr at 400 eV": -5.347, "F and Cr_pv at 400 eV": -5.416, "F_h_GW and Cr_sv_GW at 900 eV": -5.553}}, {"distance_Å": 1.6, "all_electrons_eV": -6.304, "VASP_eV": {"F and Cr at 400 eV": -6.167, "F and Cr_pv at 400 eV": -6.21, "F_h_GW and Cr_sv_GW at 900 eV": -6.267}}, {"distance_Å": 1.8, "all_electrons_eV": -6.433, "VASP_eV": {"F and Cr at 400 eV": -6.396, "F and Cr_pv at 400 eV": -6.386, "F_h_GW and Cr_sv_GW at 900 eV": -6.4}}]}, "notes_on_the_results": {"doubts": ["At 0.2 Å a coupled-cluster amplitude is over 0.25, so one determinant describes the pair poorly, and MP2 and CCSD(T) are less sure there."]}, "run_times": ["a free atom's levels in PySCF, in r²SCAN and then Hartree–Fock, to choose its frozen core, 2 runs (1 atoms): 3 to 7 s each on 16 vCPUs (AMD EPYC).", "all-electron runs of a free atom in PySCF: a search of its configurations in r²SCAN, and then LDA, PBE0, ωB97M-V, Hartree–Fock, MP2 and CCSD(T), 2 runs (1 atoms): 5 to 78 s each on 16 vCPUs (AMD EPYC, Intel Xeon).", "all-electron runs of the pair at each distance in PySCF: a search of its configurations in r²SCAN, and then LDA, PBE0, ωB97M-V, Hartree–Fock, MP2 and CCSD(T) (2 atoms): 3,588 s on 16 vCPUs (AMD EPYC).", "a search of the pair's configurations, in all-electron Hartree–Fock in PySCF (2 atoms): 155 s on 16 vCPUs (AMD EPYC).", "all-electron runs of a free atom in PySCF, from each high-spin filling of its s and d orbitals: r²SCAN, LDA, PBE0, ωB97M-V, Hartree–Fock, MP2 and CCSD(T) (1 atoms): 167 s on 16 vCPUs (AMD EPYC).", "all-electron r²SCAN single points without spin in PySCF, of the pair and its atoms (2 atoms): 83 s on 16 vCPUs (AMD EPYC)."]}